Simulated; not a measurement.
{"formula": "Ba4PbSe5", "space_group": "I4", "property": "effective masses", "method": {"name": "r²SCAN+rVV10 without spin–orbit coupling or phonons, as the bare bands' conductivity masses, averaged over each edge's carriers at 300 K", "program": "The DFT code and BoltzTraP2 26.3.1", "known_error": "Without spin–orbit coupling, masses in compounds of Tl, Pb, Bi, Po or At can be far off, and in our tests on two lead chalcogenides were about four times the measured ones or more."}, "notes": ["A carrier's mass is the harmonic mean over directions.", "The distance to the next band is the least at one k-point, among the states within 0.1 eV of the edge.", "Spin–orbit coupling on its heavy atoms can change the masses markedly.", "Coordinates of k are in the reciprocal axes of the conventional cell.", "The remaining notes are on the crystal's structure and ground state.", "The gap in r²SCAN+rVV10 is typically 20 to 30% too narrow, by our tests.", "With spin–orbit coupling a gap in r²SCAN+rVV10 is usually too narrow, so it needn't be nearer the real one than the gap without."], "caution": "Some of these results are doubtful; see the notes after them.", "structure": {"cell": {"a": 10.306, "c": 6.564}, "sites": [["Ba", "8c", 0.0999, 0.2988, 0], ["Pb", "2a", 0, 0, 0.4761], ["Se", "2a", 0, 0, 0.0365], ["Se", "8c", 0.0973, 0.2936, 0.4992]], "relaxed_in": "r²SCAN+rVV10", "starting_structure": "a calculated one from the Alexandria database"}, "values": {"electron_mass_mₑ": 0.46, "electron_masses_by_direction_mₑ": {"in the ab plane": 0.47, "along c": 0.45}, "electron_density_of_states_mass_mₑ": 1.1, "effective_density_of_conduction_states_at_300_K_per_cm3": 3e+19, "conduction_bottom_at": "zone-boundary point k = (0.5, 0.5, 0)", "distance_to_the_next_conduction_band_eV": 0.34, "hole_mass_mₑ": 1.8, "hole_masses_by_direction_mₑ": {"in the ab plane": 5.3, "along c": 0.77}, "hole_density_of_states_mass_mₑ": 8.4, "effective_density_of_valence_states_at_300_K_per_cm3": 6.1e+20, "valence_top_at": "zone-boundary point k = (0.5, 0, 0.5)", "distance_to_the_next_valence_band_eV": 0.04}, "ground_state": {"method": "r²SCAN+rVV10", "program": "dft", "energy_above_hull_meV_per_atom": 10, "magnetic_order": "none"}, "notes_on_the_results": {"notes": ["HSE06 puts the conduction bottom at zone-boundary point k = (1, 0, 0), so the electrons' masses may differ from these."]}, "run_times": {"this_property": ["r²SCAN+rVV10 single point with band energies, 2 runs (10 atoms, 32 k-points): 9 s (bands at 1 k-point) and 18 s (bands at 28 k-points) on 4 vCPUs (Intel Xeon).", "r²SCAN+rVV10 single point with band energies, 5 runs (10 atoms, 32 k-points): from 20 s (bands at 260 k-points) to 37 s (bands at 320 k-points) on 16 vCPUs, summing to 2.3 min.", "BoltzTraP2, band interpolation and Boltzmann transport (10 atoms, 9 bands, 702 irreducible k-points): 16 s on 4 vCPUs (AMD EPYC).", "Together these used 39 vCPU-minutes."]}}